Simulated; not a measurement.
{"formula": "YbVO4", "space_group": "I4_1/amd", "property": "a calculation that gave no result", "of": "the optical frequencies, with the atoms that move in each", "method": {"name": "lattice dynamics at Γ, starting from the crystal as relaxed in optB86b-vdW", "program": "VASP 6.6.1", "in_general": "The harmonic frequencies at the zone centre of the primitive cell are calculated in the ground state's own method and magnetic order, for a metal or an insulator. They leave out the longitudinal shift, anharmonicity and the rest of the zone, so they can't show that a crystal is stable. Against 15 or more crystals' measurements, r²SCAN's and HSE06's highest frequency was typically 2 or 3% off, more if soft. Our DFT code gives the force constants, or VASP the forces on displaced atoms, from which our own scripts take them. The scripts impose the crystal's symmetry and the acoustic sum rule, and find the modes."}, "notes": ["Its times may leave out other runs that it had begun."], "structure": {"origin_choice": 2, "cell": {"a": 7.08, "c": 6.257}, "sites": [["Yb", "4a", 0, 0.75, 0.125], ["V", "4b", 0, 0.25, 0.375], ["O", "16h", 0, 0.063, 0.201]], "relaxed_in": "optB86b-vdW", "starting_structure": "a calculated one from the Materials Project"}, "notes_on_the_results": {"notes": ["It was stopped before it finished."]}, "run_times": {"this_calculation": ["VASP, optB86b-vdW forces in one displaced cell for Γ phonons, 2 runs (12 atoms, 576 k-points, spin-polarised): 2.3 to 3.5 h each on 16 vCPUs (AMD EPYC).", "VASP, optB86b-vdW forces in one displaced cell for Γ phonons, unfinished (12 atoms, 576 k-points, spin-polarised): 4.0 h on 16 vCPUs (AMD EPYC).", "Together these used 156 vCPU-hours."]}}